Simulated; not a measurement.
{"material": "amorphous Hf₅₇Ti₂₄Al₁₁Si₈ oxide", "family": "amorphous high-κ oxides", "design": {"base": "Hf", "second": "Al", "second_percent": 11, "third": "Ti", "third_percent": 24, "fourth": "Si", "fourth_percent": 8, "nitrogen": 0}, "nominal_atomic_percent": {"Al": 3.74, "Hf": 19.35, "O": 66.04, "Si": 2.72, "Ti": 8.15}, "method": "One cell of this glass, which learned potentials quenched from the melt and DFT then relaxed. One cell's values scatter about the glass's. Springs kept the hot anions from pairing. So fast a quench leaves more disorder than a real glass has, and the composition may really crystallise or unmix. VASP then calculated the cells in r²SCAN+rVV10 at one k-point, without spin. A cell counts as relaxed if no force is over 0.15 eV/Å. A learned potential proposes how the ions follow a strain or a field, and directions in which it slides are pinned. That can leave one cell's modulus a fifth too high. The moduli are Voigt's averages, an upper bound. Neighbours are counted within 1.32 times the cation's usual distance to its three nearest anions, and their means are over the cations. The mean bond length averages each kind of bond's median. The formation energy is from the elements' crystals and molecules, whose runs had their own cutoff and k-meshes, with no correction. The electrons' responses are plain r²SCAN's. The spectrum is of independent electrons on a finer mesh, with the empty bands raised by HSE06's shift. Tauc's line is fitted where α is 30,000 to 200,000 per cm, and no gap is given where it ends well below the cells' lowest transitions. The index is at 633 nm, from ε∞ in a finite field, with that spectrum's dispersion.", "check_against_measurements": {"summary": "Against measurements on dense films and bulk glasses of oxides and oxynitrides, this method's mean error, and its root-mean-square error in a change, were: density 1% low and 5% (45 cases); Young's modulus 18% low and 21% (29 cases); index 1% high and 3% (34 cases); dielectric constant κ 3% low and 37% (76 cases); Tauc gap 13% low and 23% (31 cases, and 1 with no value). Over amorphous materials of all sorts, they were 1% high and 2% for 50 bond lengths, and 1% high and 13% for 53 coordination numbers. No formation energy or thermal conductivity was compared.", "properties": {"density": {"bar": "met", "least_change_taken_as_resolved": "12%"}, "Young's modulus": {"bar": "missed, with an error in a change of 21% (23% among films), against a bar of 11% and 64% for predicting no change", "least_change_taken_as_resolved": "26%"}, "refractive index": {"bar": "missed, with an error in a change of 4.1% among films, against a bar of 3.5% and 19% for predicting no change", "least_change_taken_as_resolved": "7%"}, "dielectric constant κ": {"bar": "missed, with an error in a change of 37% (45% among films), against a bar of 15% and 90% for predicting no change", "least_change_taken_as_resolved": "57%"}, "Tauc gap": {"bar": "missed, with an error in a change of 23%, against a bar of 9% and 39% for predicting no change", "least_change_taken_as_resolved": "26%"}, "mean bond length": {"bar": "missed, with an error in a change of 2.7% among films, against a bar of 2% and 22% for predicting no change", "least_change_taken_as_resolved": "4%"}, "mean coordination number": {"bar": "missed, with an error in a change of 13% (15% among films), against a bar of 10% and 69% for predicting no change", "least_change_taken_as_resolved": "17%"}}}, "atoms_in_the_cell": {"Al": 4, "Hf": 19, "O": 66, "Si": 3, "Ti": 8}, "density_g_per_cm3": 7.037, "youngs_modulus_gpa": 109.341, "mean_coordination": 5.735, "mean_bond_length_angstrom": 2.012, "formation_energy_ev_per_atom": -3.483, "bulk_modulus_gpa": 98.601, "shear_modulus_gpa": 41.569, "failures": [], "structure_from_the_learned_potential": {"cubic_cell_side_angstrom": 10.597, "positions_angstrom": {"Al": [[5.421, 4.812, 4.931], [4.667, 8.923, 2.056], [10.328, 2.347, 3.04], [0.874, 3.56, 1.058]], "Hf": [[9.388, 7.68, 6.971], [7.94, 6.341, 9.773], [6.912, 9.993, 0.335], [1.844, 7.317, 8.182], [1.857, 8.587, 2.999], [5.214, 8.089, 9.128], [10.037, 9.79, 8.995], [6.546, 5.96, 2.53], [3.012, 1.324, 3.298], [7.19, 4.117, 7.627], [7.907, 3.194, 1.35], [6.672, 10.254, 6.765], [2.537, 9.544, 0.114], [3.408, 5.79, 2.077], [2.81, 3.255, 6.525], [10.237, 4.645, 8.372], [1.079, 2.008, 9.05], [9.194, 1.504, 6.459], [4.662, 8.036, 5.405]], "O": [[1.002, 5.883, 9.318], [4.896, 0.624, 7.268], [8.337, 4.247, 9.342], [8.534, 5.939, 7.7], [7.006, 5.007, 0.834], [2.891, 7.092, 6.338], [9.568, 1.159, 2.016], [1.025, 8.255, 9.975], [1.172, 0.127, 9.751], [4.609, 4.062, 6.219], [6.065, 6.029, 8.711], [3.858, 8.577, 3.667], [4.053, 2.432, 2.007], [2.182, 2.603, 0.147], [9.222, 9.509, 3.447], [8.634, 9.864, 7.285], [5.681, 3.495, 8.865], [2.602, 1.424, 7.798], [7.264, 1.915, 7.635], [1.582, 5.181, 1.283], [4.908, 1.078, 4.047], [1.387, 2.525, 2.582], [9.638, 2.675, 4.595], [2.683, 2.001, 5.083], [7.108, 1.96, 2.65], [8.396, 7.784, 5.317], [9.061, 3.606, 6.78], [2.592, 7.664, 1.253], [6.01, 9.522, 5.017], [7.803, 4.454, 3.238], [4.673, 9.207, 0.21], [7.143, 1.579, 10.594], [3.65, 6.818, 9.23], [0.529, 8.821, 7.522], [6.355, 10.236, 9.022], [6.818, 7.958, 10.408], [0.995, 9.836, 1.522], [0.117, 7.579, 2.293], [0.872, 3.308, 7.487], [8.986, 7.983, 8.943], [9.894, 1.187, 8.437], [1.634, 10.426, 3.948], [7.621, 0.868, 5.316], [7.93, 7.316, 2.602], [0.785, 8.372, 4.935], [6.213, 9.868, 2.23], [4.437, 1.637, 10.097], [5.692, 6.562, 4.714], [0.414, 6.308, 6.966], [9.815, 3.612, 1.86], [2.31, 6.523, 3.601], [1.891, 4.591, 5.345], [4.11, 4.386, 0.386], [4.998, 7.075, 1.823], [8.915, 9.807, 0.24], [10.0, 5.784, 4.551], [3.303, 10.195, 1.951], [5.618, 8.444, 7.221], [3.138, 4.249, 8.395], [3.32, 9.424, 8.636], [0.067, 3.471, 10.01], [4.835, 4.801, 3.214], [7.077, 4.523, 5.605], [0.173, 0.404, 5.949], [9.571, 6.193, 0.329], [2.735, 9.886, 6.195]], "Si": [[1.229, 9.92, 5.462], [3.765, 2.726, 0.496], [3.4, 0.049, 7.493]], "Ti": [[6.034, 1.645, 9.097], [0.63, 6.718, 0.57], [8.82, 4.372, 4.795], [6.506, 0.577, 3.729], [4.437, 4.98, 9.211], [9.848, 10.034, 1.859], [9.259, 7.67, 3.714], [1.42, 6.216, 5.234]]}}, "structure_relaxed_by_dft": {"cubic_cell_side_angstrom": 10.583, "positions_angstrom": {"Al": [[5.404, 4.812, 4.93], [4.678, 8.905, 2.064], [10.31, 2.354, 3.038], [0.87, 3.559, 1.053]], "Hf": [[9.373, 7.684, 6.967], [7.938, 6.349, 9.779], [6.89, 10.011, 0.336], [1.855, 7.317, 8.157], [1.857, 8.573, 3.003], [5.221, 8.074, 9.118], [10.04, 9.774, 9.001], [6.532, 5.947, 2.533], [3.011, 1.311, 3.298], [7.169, 4.149, 7.63], [7.899, 3.188, 1.316], [6.678, 10.229, 6.752], [2.546, 9.538, 0.12], [3.402, 5.785, 2.065], [2.79, 3.247, 6.521], [10.223, 4.651, 8.357], [1.075, 2.007, 9.039], [9.188, 1.537, 6.461], [4.656, 8.02, 5.406]], "O": [[0.999, 5.893, 9.305], [4.902, 0.629, 7.253], [8.32, 4.243, 9.338], [8.512, 5.945, 7.704], [6.989, 4.998, 0.83], [2.89, 7.076, 6.322], [9.569, 1.168, 1.999], [1.034, 8.256, 9.951], [1.183, 0.133, 9.738], [4.576, 4.104, 6.237], [6.059, 6.02, 8.711], [3.858, 8.535, 3.658], [4.049, 2.433, 2.01], [2.172, 2.593, 0.156], [9.188, 9.509, 3.431], [8.621, 9.804, 7.298], [5.653, 3.485, 8.835], [2.601, 1.422, 7.797], [7.262, 1.915, 7.622], [1.581, 5.177, 1.273], [4.917, 1.066, 4.029], [1.388, 2.523, 2.588], [9.62, 2.686, 4.593], [2.714, 1.973, 5.097], [7.116, 1.938, 2.627], [8.387, 7.762, 5.3], [9.04, 3.631, 6.774], [2.577, 7.647, 1.246], [5.999, 9.509, 5.009], [7.778, 4.435, 3.237], [4.673, 9.194, 0.218], [7.133, 1.581, 10.559], [3.64, 6.802, 9.212], [0.545, 8.831, 7.492], [6.331, 10.214, 9.004], [6.828, 7.967, 10.388], [0.998, 9.818, 1.517], [0.11, 7.58, 2.291], [0.848, 3.287, 7.459], [9.03, 7.955, 8.959], [9.876, 1.182, 8.429], [1.631, 10.403, 3.956], [7.628, 0.861, 5.318], [7.917, 7.303, 2.59], [0.777, 8.355, 4.931], [6.221, 9.837, 2.236], [4.428, 1.623, 10.08], [5.701, 6.556, 4.699], [0.411, 6.306, 6.958], [9.801, 3.618, 1.854], [2.292, 6.503, 3.59], [1.862, 4.565, 5.336], [4.106, 4.376, 0.378], [4.995, 7.064, 1.81], [8.894, 9.814, 0.235], [9.994, 5.78, 4.532], [3.306, 10.172, 1.968], [5.626, 8.421, 7.209], [3.091, 4.207, 8.415], [3.327, 9.409, 8.621], [0.064, 3.479, 9.991], [4.807, 4.795, 3.22], [7.054, 4.513, 5.603], [0.168, 0.416, 5.948], [9.56, 6.174, 0.35], [2.745, 9.863, 6.187]], "Si": [[1.22, 9.9, 5.481], [3.759, 2.714, 0.494], [3.404, 0.051, 7.481]], "Ti": [[6.018, 1.636, 9.048], [0.638, 6.712, 0.553], [8.797, 4.374, 4.786], [6.519, 0.565, 3.726], [4.409, 4.972, 9.189], [9.839, 10.025, 1.846], [9.245, 7.671, 3.695], [1.387, 6.192, 5.208]]}}, "run_times": ["melt and quench on the learned potential PET-MAD-S 1.6 (with VASP's single points, to correct its pressure), 6 runs (100 to 101 atoms): 5,881 to 10,526 s each on 4 vCPUs (AMD EPYC).", "r²SCAN+rVV10 relaxation in VASP, 6 runs (100 to 101 atoms): 531 to 2,384 s each on 16 vCPUs (AMD EPYC).", "r²SCAN response to a field in VASP, 4 runs (100 atoms): 1,229 to 2,133 s each on 16 vCPUs (AMD EPYC, Intel Xeon).", "r²SCAN+rVV10 force constants in VASP, 4 runs (100 atoms): 871 to 1,714 s each on 16 vCPUs (AMD EPYC, Intel Xeon).", "r²SCAN+rVV10 elastic constants in VASP, 5 runs (100 to 101 atoms): 1,457 to 6,077 s each on 16 vCPUs (AMD EPYC, Intel Xeon).", "HSE06 levels in VASP, 4 runs (100 atoms): 189 to 245 s each on 16 vCPUs (AMD EPYC).", "r²SCAN optical spectrum in VASP, 4 runs (100 atoms): 606 to 1,026 s each on 16 vCPUs (AMD EPYC).", "r²SCAN+rVV10 elastic constants in VASP, with no result: 1,187 s on 16 vCPUs (Intel Xeon)."]}